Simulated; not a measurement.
{"formula": "Sn3S4", "space_group": "R-3m", "property": "relaxed structure and formation energy", "method": {"name": "r²SCAN+rVV10", "program": "dft", "known_error": "On layered crystals in our tests, it missed measured formation enthalpies by 0.08 eV per atom and volumes by 1.9% on average. Its competing phases and elements may have used any of our builds. Put on one zero, their energies agreed within 0.13 meV per atom in nine of ten, but about one magnetic run in fifty ended in another state."}, "notes": ["A learned potential took the relaxation's first steps, and DFT finished it. No distortion of lower symmetry was looked for, except any that an order of spins or orbitals brings, so the crystal may be unstable against one.", "The values with spin–orbit coupling rest on a further run, with no atom moved. All the others leave it out.", "The hull is built from a list of measured and predicted phases of these elements, in the same method. Most of those were relaxed by a learned potential and then loosely by DFT, which in a few left the potential's cell as it was.", "The states at the Fermi level are averaged over about 0.1 eV.", "A label such as Sn1 counts that element's sites, in the structure's order.", "The formation energy is relative to grey Sn and orthorhombic S₈.", "Our list of phases has no other structure of this formula, so none was compared."], "structure": {"cell": {"a": 3.913, "c": 37.184}, "sites": [["Sn", "3a", 0, 0, 0], ["Sn", "6c", 0, 0, 0.2407], ["S", "6c", 0, 0, 0.1283], ["S", "6c", 0, 0, 0.3748]], "relaxed_in": "r²SCAN+rVV10", "before_relaxation": {"source": "a calculated one from the Alexandria database", "space_group": "R-3m", "cell": {"a": 3.951, "c": 38.74}, "sites": [["Sn", "3a", 0, 0, 0], ["Sn", "6c", 0, 0, 0.243], ["S", "6c", 0, 0, 0.1251], ["S", "6c", 0, 0, 0.3744]]}}, "values": {"formation_energy_eV_per_atom": -0.426, "energy_above_hull_meV_per_atom": 97, "cohesive_energy_eV_per_atom": 3.67, "band_gap_eV": 0.0, "states_at_fermi_level_per_eV_per_atom": 0.28, "unenhanced_sommerfeld_coefficient_mJ_per_K2_per_mol_of_atoms": 0.66, "density_g_per_cm3": 4.89, "volume_Å3_per_atom": 23.48, "magnetic_order": "none", "formation_energy_with_spin_orbit_eV_per_atom": -0.417, "band_gap_with_spin_orbit_eV": 0.0, "states_at_fermi_level_with_spin_orbit_per_eV_per_atom": 0.28, "dimensions_of_bonding": 2, "is_polar": false, "nearest_neighbours_Å": {"Sn–S": 2.62}, "neighbours": {"Sn1": "6 S at 2.73 Å [SnS₆ octahedron]", "Sn2": "6 S (3 at 2.62 and 3 at 2.96 Å)", "S1": "3 Sn at 2.62 Å", "S2": "6 Sn (3 at 2.73 and 3 at 2.96 Å)"}, "shortest_distances_of_other_pairs_Å": {"Sn–Sn": 3.91}, "lowest_mixture_of_other_formulas": [{"formula": "Sn2S3", "space_group": "Pnma", "share_of_atoms": 0.714, "formation_energy_eV_per_atom": -0.523, "structure_is_from": "the Materials Project"}, {"formula": "SnS", "space_group": "Pnma", "share_of_atoms": 0.286, "formation_energy_eV_per_atom": -0.522, "structure_is_from": "the Materials Project"}], "energy_above_that_mixture_meV_per_atom": 97}, "notes_on_the_results": {"notes": ["Through its 6 S, Sn1 shares edges with 12 Sn, and corners with 6 Sn (Sn–S–Sn 174°). Through its 6 S, Sn2 shares edges with 9 Sn, and corners with 3 Sn (Sn–S–Sn 174°).", "The strongest bonds, judged by their lengths, form layers, and the shortest contact between those is S–S at 3.64 Å.", "No moments survive from a start with parallel spins.", "Its electrons could fill whole bands, but these overlap the next by at least 0.88 eV."]}, "run_times": {"relaxation_and_ground_state": ["The learned potential PET-MAD, first guess at the structure, which DFT may not use (7 atoms): 15 s on 4 vCPUs (AMD EPYC).", "r²SCAN+rVV10 single point, 3 runs (7 atoms): from 11 s (256 k-points, spin-polarised, light settings) to 12 s (64 k-points, spin-polarised) on 4 vCPUs (AMD EPYC), summing to 34 s.", "r²SCAN+rVV10 relaxation, 2 runs (7 atoms): 10 s (256 k-points, 9 steps) and 12 s (675 k-points, 6 steps) on 16 vCPUs (AMD EPYC).", "r²SCAN+rVV10 single point with band energies (7 atoms, 338 k-points, bands at 160 k-points): 9 s on 16 vCPUs (AMD EPYC).", "r²SCAN+rVV10 single point with density of states (7 atoms, 128 k-points, 1,024-point k-mesh for the density of states): 11 s on 4 vCPUs (AMD EPYC).", "r²SCAN+rVV10+SOC single point with density of states (7 atoms, 128 k-points, 1,024-point k-mesh for the density of states): 12 s on 16 vCPUs (AMD EPYC).", "Together these used 15 vCPU-minutes."]}}